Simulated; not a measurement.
{"property": "XPS core-level shifts at a defect", "host": "α-quartz SiO₂", "formula": "SiO2", "space_group": "P3_221", "defect": "N on a site of O next to P on a site of Si", "symbol": "N_O–P_Si(0)", "charge": 0, "series": ["Core-level shifts of P in α-quartz SiO₂", "Core-level shifts of N in α-quartz SiO₂", "Core-level shifts of the host's atoms around a guest on a site of O next to P on a site of Si in α-quartz SiO₂"], "method": "Every value is calculated by DFT, and not measured, in the plane-wave PAW program VASP 6.6.1. The cell has 144 sites, on a lattice from r²SCAN in our DFT code, with one mean-value k-point, a cutoff of 410 eV and the PAW files N, O, P_GW and Si_GW. The start is the lowest state of this charge in an earlier search of many sites, shapes and spins, in r²SCAN and HSE06. Its relaxation is in the meta-GGA r²SCAN, as a closed shell. That state's bonds, charges and core levels are used to choose at most three atoms, within 5.5 Å of the defect. On that structure, r²SCAN, the screened hybrid HSE06 and the GGA PBEsol give each one's binding energy as the difference of two total energies (ΔSCF), without and with a whole core hole. Its electron leaves the cell, the valence electrons relax, and the atoms and the other core electrons are held. The hole has no spin, and there is no spin–orbit coupling. Such an energy holds a constant of the PAW file, so only its shift is given, from a reference in the same supercell. Our own code aligns each cell with the perfect one by its far atoms' core levels, and takes out the potential of a charged defect's images, as Kumagai and Oba's point charges (Phys. Rev. B 89, 195205) in the crystal's calculated static permittivity. Bader charges are from critic2, with the smooth valence density summed in the whole density's basins, so they can differ from all-electron ones. The warm-ups start from neutral atoms' density, which in a charged cell draws a harmless warning from VASP's mixer (BRMIX).", "definitions": "A positive shift is to a higher binding energy. It's that between two peaks of one sample, with one Fermi level, in the limit of few defects. A defect that moves the Fermi level also moves all the peaks together, which isn't counted. A charged defect's own potential is counted, with no screening by free carriers or by a nearby defect of the other sign. The initial-state part is from the Kohn–Sham core level in the ground state, and the screening part is the rest, which is negative where the electrons screen the hole better than at the reference. The final state is the one that an SCF with a closed shell reached, and there are no satellites, widths or intensities. Few atoms lie beside a dilute defect, so a shift doesn't show that its peak could be seen. A small v is a vacancy.", "lab_check": "This method missed its lab check, whose mark was a mean miss of 25%. On 36 shifts of a host's atom with one or two known bonds changed, r²SCAN's mean miss was 0.63 eV, or 56% of the measured shifts' mean size (59% in HSE06 and 52% in PBEsol). Of the 34 that were measured at 0.3 eV or more, it gave 33 the right sign and 1 almost no shift, but it gave the smaller shift of Si–H in silicon the wrong sign. All are lines of O, C, Si, Ge or As, so no metal's line was checked, and none was measured at a lone defect in a bulk crystal. They are of the same bond at a surface, at an interface or in a film, where its strain, screening and charge differ. Our shift was too large in 13 of the 14 where our defect was charged (mostly O–H), and too small in 15 of the 22 where it was neutral. On 6 shifts between two forms of a guest, mostly in heavily doped or implanted samples, r²SCAN's mean miss was 2.55 eV (89%), with every sign right. Most of that miss is from two shifts in SiO₂ between forms of opposite charge, which it made about 2.5 times too large.", "known_error": "In our tests in r²SCAN, a cell about twice as large moved 35 shifts at 16 charged defects by a mean 0.02 eV (1.5% of their mean size) and at most 0.08, and 12 shifts at 6 neutral ones by a mean 0.04 eV (6%) and at most 0.15, at a deep defect in silicon. A cutoff of 600 eV with harder PAW files for the light elements moved 20 shifts by a mean 0.01 eV (0.7%). Like atoms' core levels in the perfect cells differ by up to 0.04 eV, and mostly by under 0.01, so a shift of under 0.1 eV means little. Searching 61 defects again, with three times the random moves, found a lower state at 7 of their 183 stable charges (4%).", "notes": ["In our tests on a few gas molecules, the frozen core of this PAW file for P made P 2p shifts about 8% larger than all-electron ΔSCF's in PySCF."], "lines": [{"line": "P 2p", "atom": "P1", "which": "the defect's own P", "neighbours_in_r²SCAN": "1 N at 1.52 Å and 3 O at 1.57 to 1.58 Å", "Bader_charge_in_r²SCAN_e": 3.7, "against": "the line of P_Si(+1) in the same crystal", "shift_eV": {"r²SCAN": -2.72, "HSE06": -2.72, "PBEsol": -2.61}, "agreement_between_methods": "The three methods agree on the sign. They span 0.11 eV, or 4% of their mean size.", "parts_in_r²SCAN_eV": {"initial_state": -2.49, "screening": -0.23}, "alignment_and_images_included_in_r²SCAN_eV": -0.74, "reference_sites_in_r²SCAN": [{"neighbours": "4 O at 1.53 Å", "Bader_charge_e": 3.82}]}, {"line": "N 1s", "atom": "N2", "which": "the defect's own N", "neighbours_in_r²SCAN": "1 P at 1.52 Å and 1 Si at 1.65 Å", "Bader_charge_in_r²SCAN_e": -2.14, "against": "the line of N_O(-1) in the same crystal", "shift_eV": {"r²SCAN": 2.53, "HSE06": 2.53, "PBEsol": 2.43}, "agreement_between_methods": "The three methods agree on the sign. They span 0.10 eV, or 4% of their mean size.", "parts_in_r²SCAN_eV": {"initial_state": 2.32, "screening": 0.21}, "alignment_and_images_included_in_r²SCAN_eV": 0.73, "reference_sites_in_r²SCAN": [{"neighbours": "2 Si at 1.62 Å", "Bader_charge_e": -2.23}]}, {"line": "O 1s", "atom": "O4", "which": "the O whose bonds the defect changes most, or one of several such, which is on or near a site of its own, 1.6 Å from the nearest part of the defect", "neighbours_in_r²SCAN": "1 P at 1.58 Å and 1 Si at 1.65 Å", "Bader_charge_in_r²SCAN_e": -1.59, "against": "the line of O in the perfect crystal", "shift_eV": {"r²SCAN": 0.64, "HSE06": 0.66, "PBEsol": 0.62}, "agreement_between_methods": "The three methods agree on the sign. They span 0.04 eV, or 6% of their mean size.", "parts_in_r²SCAN_eV": {"initial_state": 0.78, "screening": -0.14}, "alignment_and_images_included_in_r²SCAN_eV": -0.01, "reference_sites_in_r²SCAN": [{"neighbours": "2 Si at 1.61 to 1.62 Å", "Bader_charge_e": -1.62}]}], "structure_in_r²SCAN": {"shape": "One P lies on a 4-fold site of Si, with 1 N at 1.52 Å and 3 O at 1.57 to 1.58 Å. One N lies on a 2-fold site of O, with 1 P at 1.52 Å and 1 Si at 1.65 Å. Those two atoms are 1.52 Å apart.", "largest_force_eV_per_Å": 0.02, "triplet_above_the_closed_shell_at_this_structure_and_k_point_eV": 6.44, "nearest_and_most_shifted_atoms": {"columns": "atom, x, y and z (Å from the defect's middle), Bader charge (e), and initial-state shift (eV; N 1s, O 1s, P 2p and Si 2p) from its own site in the perfect crystal, or for one of the defect's own atoms from its reference", "rows": ["P1 -0.424 0.268 -0.569 +3.70 -2.49", "N2 0.425 -0.268 0.569 -2.14 +2.32", "O3 -1.407 -0.728 -1.289 -1.59 +0.76", "O4 -1.382 1.435 -0.115 -1.59 +0.78", "O5 0.393 0.867 -1.780 -1.59 +0.73", "Si6 0.972 -1.700 1.185 +3.20 -0.63", "O7 2.457 -1.526 1.828 -1.62 -0.34", "O8 1.037 -2.865 0.042 -1.62 -0.34", "O9 0.015 -2.273 2.383 -1.62 -0.35", "Si10 -1.459 2.488 1.154 +3.23 +0.33", "Si11 0.964 2.265 -2.406 +3.23 +0.32", "Si12 -1.464 -1.930 -2.409 +3.23 +0.35", "O13 -0.008 2.709 1.802 -1.62 +0.09", "O14 0.474 0.863 3.659 -1.61 -0.08", "O15 -2.457 -1.523 1.834 -1.62 -0.09", "O16 1.039 3.354 -1.221 -1.62 +0.16"]}, "references": {"N_O(-1)": "One N lies on a 2-fold site of O, with 2 Si at 1.62 Å.", "P_Si(+1)": "One P lies on a 4-fold site of Si, with 4 O at 1.53 Å."}, "primitive_cell_Å": ["4.9192 0.0000 0.0000", "-2.4596 4.2602 0.0000", "0.0000 0.0000 5.4160"], "supercell_matrix": [[-2, 1, 0], [-2, -3, 0], [2, 1, 2]], "nearest_image_Å": 13}, "run_times": ["r²SCAN relaxation in VASP, with core levels and a triplet's single point, 2 runs (144 atoms): 1,001 to 1,890 s each on 16 vCPUs (AMD EPYC).", "r²SCAN relaxation of the perfect cell in VASP, with core levels and Bader charges (144 atoms): 271 s on 16 vCPUs (Intel Xeon).", "r²SCAN relaxation in VASP, with core levels, a triplet's single point and Bader charges (144 atoms): 1,030 s on 16 vCPUs (AMD EPYC).", "r²SCAN single point in VASP, and its Bader charges in critic2, 4 runs (144 atoms): 145 to 266 s each on 16 vCPUs (AMD EPYC, Intel Xeon).", "r²SCAN single points without a core hole and with each, in VASP, from a semilocal warm-up, 4 runs (144 atoms): 248 to 723 s each on 16 vCPUs (AMD EPYC, Intel Xeon).", "HSE06 single point without a core hole, in VASP, from a semilocal warm-up, 4 runs (144 atoms): 331 to 618 s each on 16 vCPUs (AMD EPYC).", "HSE06 single point with a core hole, in VASP, from a semilocal warm-up, 6 runs (144 atoms): 411 to 1,044 s each on 16 vCPUs (AMD EPYC, Intel Xeon).", "PBEsol single points without a core hole and with each, in VASP, from a semilocal warm-up, 4 runs (144 atoms): 157 to 327 s each on 16 vCPUs (AMD EPYC, Intel Xeon).", "PBEsol single point without a core hole, in VASP, from a semilocal warm-up (144 atoms): 74 s on 16 vCPUs (Intel Xeon)."]}